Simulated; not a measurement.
{"formula": "HfFe4Rh", "space_group": "F-43m", "property": "optical response and colour of a metal", "method": {"name": "r²SCAN", "program": "dft", "known_error": "In our tests on 21 metals, its reflectance near 633 nm missed the measured one by 4 percentage points in the median, but by 19 to 28 in copper, TiN and AuAl₂, and in an earlier test by 38 in VN."}, "notes": ["The spectrum is that of independent particles, without local fields or spin–orbit coupling. The free electrons' damping isn't calculated, but taken as 0.1 eV. The transitions between bands are smeared by 0.1 eV, and their lifetimes, which would smooth peaks and dips, are left out.", "A reflectance is a flat surface's at normal incidence, and the colour is that of its mirror reflection in daylight. They and ε are means over polarisations. The film is free-standing and has that mean ε, and the sunlight is AM1.5G. The sphere is far smaller than the wavelength, and a value for a range is a mean over photon energy.", "These are the figures of the magnetic order that is given, and can change much with that order. The plasma energy and colour can be far off if the moments are false.", "The lowest plasmon is taken as the first energy at which ε₁ rises through zero with an ε₂ under 2, or under 5 if that zero is sharp. The strongest peak of energy loss can lie far higher. Over 8 eV ε₁ often grazes zero, so the plasmon can be many eV wide, and another zero could have counted. Its energy hasn't been tested against measurement.", "The remaining notes are on the crystal's structure and ground state.", "r²SCAN puts the magnetic metals Cr, Fe and Co too low in energy beside many of their compounds, so one that has been made can seem unstable, most of all where that element is among its competing phases.", "The magnetic orders were compared without spin–orbit coupling, which is strong on Rh, and can change which is lowest.", "r²SCAN can give a metal moments that are too large, or that the real one lacks, and can choose the wrong order."], "structure": {"cell": {"a": 6.873}, "sites": [["Hf", "4a", 0, 0, 0], ["Fe", "16e", 0.6246, 0.6246, 0.6246], ["Rh", "4c", 0.25, 0.25, 0.25]], "relaxed_in": "r²SCAN", "starting_structure": "a calculated one from the Alexandria database"}, "values": {"unscreened_plasma_energy_of_free_electrons_eV": 3.46, "lowest_plasmon_eV": 9.34, "interband_onset_eV": null, "reflectance_percent": {"450 nm": 53, "550 nm": 61, "633 nm": 65, "650 nm": 65}, "permittivity_at_633_nm": {"ε1": -7.8, "ε2": 30}, "interband_ε2": {"0.5 eV": 41, "0.75 eV": 43, "1 eV": 68, "1.25 eV": 40, "1.5 eV": 40, "2 eV": 28, "3 eV": 15, "5 eV": 10}, "plasmonic_quality_−ε1/ε2_at_633_nm": 0.26, "colour_CIELAB": {"L*": 83, "a*": 0, "b*": 7, "C*": 7}, "sunlight_absorbed_by_an_opaque_piece_percent": 38, "daylight_through_a_10_nm_film_percent": 19, "absorption_of_a_small_sphere_in_water_um2_per_um3": {"400 to 700 nm": 14, "700 to 1350 nm": 3.4}, "mean_interband_ε2_from_800_to_2500_nm": 47}, "ground_state": {"method": "r²SCAN", "program": "dft", "energy_above_hull_meV_per_atom": 99, "magnetic_order": "ferromagnetic"}, "notes_on_the_results": {"notes": ["The mean ε₁ first rises through zero at 0.53 eV, but with an ε₂ of 47 that is too damped to count as a plasmon. The lowest zero that is sharp, or has little loss, is the plasmon at 9.34 eV.", "Up to 8 eV, the mean ε₂ of the transitions between bands has a local peak of 72 at 1.0 eV. It is already over 1 at 0.3 eV, the lowest energy that is looked at, so no onset is given. A clear window, in which it stays under 1 just above the plasmon, is looked for only where the plasmon lies under 5 eV.", "The absorption of a small sphere of it in water has no strong, clear peak between 0.5 and 5 eV, but rises to 53 μm² per μm³ by 5 eV. The sphere's plasmon needs ε₁ near −3.5 and a small ε₂."]}, "run_times": {"this_property": ["r²SCAN single point with independent-particle optics (6 atoms, 10×10×10 k-mesh, 116 bands, k·p interpolation between the k-points, spin-polarised): 2.1 min on 4 vCPUs (Intel Xeon)."]}}